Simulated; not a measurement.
{"formula": "Tl2C2O4", "space_group": "P2_1/c", "property": "effective masses", "method": {"name": "r²SCAN without spin–orbit coupling or phonons, as the bare bands' conductivity masses, averaged over each edge's carriers at 300 K", "program": "The DFT code and BoltzTraP2 26.3.1", "known_error": "In our tests against HSE06 with spin–orbit coupling, r²SCAN's mean masses were 8% off for the electrons of 12 semiconductors and 13% off for the holes of nine, which were mostly too light."}, "notes": ["The layers lie in the bc plane.", "A carrier's mass is the harmonic mean over directions.", "The distance to the next band is the least at one k-point, among the states within 0.1 eV of the edge.", "Spin–orbit coupling on its heavy atoms can change the masses markedly.", "Coordinates of k are in the reciprocal axes of the conventional cell.", "The remaining notes are on the crystal's structure and ground state.", "The gap in r²SCAN is typically 20 to 30% too narrow, by our tests."], "structure": {"cell": {"a": 6.712, "b": 5.791, "c": 6.705, "beta": 98.4}, "sites": [["Tl", "4e", 0.1882, 0.0584, 0.3194], ["C", "4e", 0.4305, 0.597, 0.4472], ["O", "4e", 0.2447, 0.5805, 0.4516], ["O", "4e", 0.4857, 0.2411, 0.6348]], "relaxed_in": "r²SCAN", "starting_structure": "a measured one from the Crystallography Open Database"}, "values": {"electron_mass_mₑ": 1.9, "electron_masses_by_direction_mₑ": {"along c": 1.2, "along b": 1.7, "normal to the bc plane": 9.7}, "electron_mass_within_layers_mₑ": 1.4, "electron_density_of_states_mass_mₑ": 2.7, "effective_density_of_conduction_states_at_300_K_per_cm3": 1.1e+20, "conduction_bottom_at": "Γ", "distance_to_the_next_conduction_band_eV": 0.33, "hole_mass_mₑ": 1.8, "hole_masses_by_direction_mₑ": {"at 16° from [10−1]": 1.1, "at 16° from [101]": 2.1, "along b": 3.4}, "hole_mass_within_layers_mₑ": 2.2, "hole_density_of_states_mass_mₑ": 3.5, "effective_density_of_valence_states_at_300_K_per_cm3": 1.7e+20, "valence_top_at": "zone-boundary point k = (0.5, 0, 0)", "distance_to_the_next_valence_band_eV": 0.05}, "ground_state": {"method": "r²SCAN", "program": "dft", "energy_above_hull_meV_per_atom": 43, "magnetic_order": "none"}, "run_times": {"this_property": ["r²SCAN single point with band energies, 6 runs (16 atoms, 36 k-points): from 7 s (bands at 104 k-points) to 16 s (bands at 320 k-points) on 16 vCPUs (AMD EPYC), summing to 68 s.", "r²SCAN single point with band energies (16 atoms, 36 k-points, bands at 2 k-points): 8 s on 4 vCPUs (AMD EPYC).", "BoltzTraP2, band interpolation and Boltzmann transport (16 atoms, 4 bands, 678 irreducible k-points): 35 s on 4 vCPUs (Intel Xeon).", "Together these used 21 vCPU-minutes."]}}